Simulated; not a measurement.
{"series": "The residual resistivity of NiSi (MnP type) with N between the sites", "what_changes": "their number", "about": "These values are gathered from the members' own records, and the series may have further members that aren't given here. A pair of members is compared in the methods that have both. The methods disagree on it if two put it in opposite orders, each by more than any stated margin, and it's otherwise too close to tell if one is within that margin. Signs are counted likewise. A percentage is null where the mean size is within the margin. Agreement between methods doesn't show that they're right.", "quantities": [{"quantity": "the residual resistivity, in µΩ·cm", "methods_and_checks": ["The Kubo–Greenwood formula on plane-wave DFT in VASP, with our own extrapolation from an added scattering rate η to none, in three random supercells of about 200 sites, with their atoms at rest after relaxations by a learned potential and then PBEsol. That potential alone chose the place between the sites. The cells' scatter leaves a value unsure by several per cent or more, in all the methods alike, so close members' order is unsure. We didn't calculate whether a crystal would hold so much disorder. We compared about 680 of our results with about 3 defects for each 100 sites, in PBEsol, with the dilute limit by another method and program, which they needn't match exactly. In hosts with ample carriers, about 530 defects with no spin gave a median of 0.99 times that limit, with four fifths between 0.78 and 1.22 times, and all between 0.3 and 2.5. Another 70 weak scatterers, whose limit is under 5 µΩ·cm, gave 0.8 to 2.3 times, and 34 that were run with spin 0.2 to 1.9. In semimetals and other hosts with few carriers, 46 gave 0.1 to 3.3 times. That leaves out the cases that we call unresolved and ten whose guests lay in another place, and no larger amount was compared. The functionals share these errors, so their spread is no bound on them. This method narrowly passed its lab check on crystals. r²SCAN (or PBEsol, for three with moments) was off by a factor of 1.32 on average, where our limit for passing is 1.35, against the measured residual resistivities of 21 crystals with 2 to 26% of vacancies or solutes. It gave 0.6 to 1.3 times the measured value, but 3.5 times for one nitride whose perfect crystal is unstable. It put in the right order all ten pairs that differ only in amount, and whose measured values differ by over 20%. None had interstitials or exchanged atoms, and none was of NiAl, TiN, Ru, Mo, Rh or Ir."], "members": [{"member": "3.1 for each 100 of all its sites", "note": "In r²SCAN, PBEsol and LDA the cells differ so much that the value is over 15% unsure. A cell changed its shape by 5%, which a film's surroundings might not allow.", "r²SCAN": 62.3, "PBEsol": 61.5, "LDA": 61.1}, {"member": "6.2 for each 100 of all its sites", "note": "A cell changed its shape by 6%, which a film's surroundings might not allow.", "r²SCAN": 127.0, "PBEsol": 124.0, "LDA": 123.0}, {"member": "12.0 for each 100 of all its sites", "note": "A cell changed its shape by 9%, which a film's surroundings might not allow. So it may no longer have the named structure.", "r²SCAN": 200.0, "PBEsol": 190.0, "LDA": 188.0}], "agreement": {"margin": 2.0, "all methods": {"on_each_member's_sign": {"agree": 3, "disagree": 0}, "on_each_pair's_order": {"agree": 3, "disagree": 0}}, "PBEsol against r²SCAN": {"on_each_member's_sign": {"agree": 3, "disagree": 0}, "on_each_pair's_order": {"agree": 3, "disagree": 0}, "mean_difference": -4.6, "mean_absolute_difference_as_percent_of_the_mean_size": 3.5, "mean_absolute_difference_in_changes_between_members_as_percent_of_their_mean_size": 6.7}, "LDA against r²SCAN": {"on_each_member's_sign": {"agree": 3, "disagree": 0}, "on_each_pair's_order": {"agree": 3, "disagree": 0}, "mean_difference": -5.73, "mean_absolute_difference_as_percent_of_the_mean_size": 4.4, "mean_absolute_difference_in_changes_between_members_as_percent_of_their_mean_size": 7.8}}}]}